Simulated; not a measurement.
{"formula": "Ag2AuTe2", "space_group": "C2/m", "property": "Mössbauer parameters", "of": {"nucleus": "197Au"}, "method": {"name": "r²SCAN+rVV10", "program": "dft", "known_error": "Those of linear gold(I) were 11 to 38% too small, and those of square-planar gold(III) up to 1.9 mm/s off, most of all where the measured one is near zero."}, "notes": ["Spin–orbit coupling is left out, which can move the gradients at and beside Au and Te. In our tests it moved some heavy elements' by next to nothing, and Bi's in Bi₂Se₃ by over half."], "structure": {"cell": {"a": 8.827, "b": 3.909, "c": 7.783, "beta": 116.44}, "sites": [["Ag", "4i", 0.1754, 0, 0.5772], ["Au", "2a", 0, 0, 0], ["Te", "4i", 0.5258, 0, 0.7686]], "relaxed_in": "r²SCAN+rVV10", "starting_structure": "a calculated one from the Alexandria database"}, "values": {"sites": {"Au": {"isomer_shift_mm_per_s": null, "quadrupole_splitting_mm_per_s": 2.12, "Vzz_1e21_V_per_m2": 20.0, "asymmetry": 0.07, "Vzz_axis": "at 89° to its shortest bond (to Te)"}}}, "ground_state": {"method": "r²SCAN+rVV10", "program": "dft", "energy_above_hull_meV_per_atom": 84, "magnetic_order": "none"}, "notes_on_the_results": {"notes": ["The parameters are for atoms at rest. Velocities are for the γ ray of 77.3 keV. The splitting has the sign of eQVzz, for the ground level's tabulated quadrupole moment Q of +547 mb (Stone, IAEA, INDC(NDS)-0833, 2021).", "At Au the isomer shift comes out as +1.79 mm/s.", "By Löwdin's projections in the DFT code, Au's d orbitals hold 9.66 electrons, and dxy + dx²−y² − (dxz + dyz)/2 − dz² is −0.22, with z along the axis of Vzz. These counts move charge from anions to cations, so they compare only between sites with like neighbours, and to about 0.03 electron. A positive imbalance makes Vzz more positive, but uneven p orbitals, which aren't counted, often outweigh it.", "The isomer shift is against a source in Pt, from the density at the nucleus by a straight line that is fitted to the measured shifts of 12 sites. It misses those by nearly a fifth of their range, so the shift isn't given as a value."]}, "run_times": {"this_property": ["r²SCAN+rVV10 single point with electric field gradients (5 atoms, 3,630 k-points): 64 s on 16 vCPUs (Intel Xeon).", "r²SCAN+rVV10 single point with electric field gradients on a coarser k-mesh as a check (5 atoms, 1,728 k-points): 2.0 min on 4 vCPUs (Intel Xeon).", "r²SCAN+rVV10 single point (5 atoms, 800 k-points): 9 s on 16 vCPUs (Intel Xeon).", "Together these used 27 vCPU-minutes."]}}